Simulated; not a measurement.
{"formula": "CsMnUS3", "space_group": "Cmcm", "property": "Bader charges", "method": {"name": "r²SCAN+rVV10, with Bader's analysis of the density", "program": "our DFT code", "known_error": "In our tests on over 100 crystals, our DFT code's and VASP's mean charges of an element differed by 0.01 e in the median, and by about 0.3 e at most, in perchlorates, where our DFT code's match a calculation with all the electrons."}, "notes": ["Sites are numbered by element in the order of the structure's list, and are given only where an element's atoms differ by 0.05 e or more.", "A Bader charge is not an oxidation state: in a salt it's usually smaller, and in an alloy it also counts how the atoms share the space.", "Our own script averages the atoms' charges, and gives any maximum of the density on a bond between two like atoms of a non-metal or metalloid to those atoms.", "Electrons between the atoms, as in an electride, count as an atom's unless the density has a maximum there.", "The values leave out spin–orbit coupling.", "The remaining notes are on the crystal's structure and ground state.", "A partly filled 5f shell has several states in r²SCAN, and a calculation can end in one that is up to 0.1 eV per atom above the lowest, with another gap and another ranking of the magnetic orders.", "The ground state's moments on uranium are the spins alone, without the orbital moments that spin–orbit coupling brings. The real moments on uranium, and their order, may be quite different, or they may vanish.", "r²SCAN puts the filled 5f levels of uranium too high and the empty ones too low, which can close a gap, and then makes its magnetic order unreliable.", "Without a U, r²SCAN+rVV10 can turn an insulating sulfide or selenide with moments into a metal, as r²SCAN did GaV₄S₈ in our tests, though most such metals had no gap in HSE06 either.", "r²SCAN+rVV10 can give a metal moments that are too large, or that the real one lacks, and can choose the wrong order."], "caution": "The crystal's structure or ground state is in some doubt; see the notes after the results.", "values": {"mean_charges_e": {"Cs": 0.81, "Mn": 1.02, "U": 1.94, "S": -1.26}, "charges_of_unlike_sites_e": {"S1": -1.3, "S2": -1.24}, "mean_basin_volumes_Å3": {"Cs": 36.7, "Mn": 13.3, "U": 20.3, "S": 31.3}}, "structure": {"cell": {"a": 4.028, "b": 15.285, "c": 10.663}, "sites": [["Cs", "4c", 0, 0.2643, 0.25], ["Mn", "4c", 0, 0.5413, 0.25], ["U", "4a", 0, 0, 0], ["S", "4c", 0, 0.9519, 0.25], ["S", "8f", 0, 0.3813, 0.5591]], "relaxed_in": "r²SCAN+rVV10", "starting_structure": "a calculated one from the Open Quantum Materials Database"}, "ground_state": {"method": "r²SCAN+rVV10", "program": "our DFT code", "energy_above_hull_meV_per_atom": 3, "magnetic_order": "ferrimagnetic", "kind_of_order_is_decided_in_this_method": false}, "notes_on_the_results": {"notes": ["The remaining notes are on the crystal's structure and ground state.", "The magnetic order is undecided, since the lowest states are too close to rank with confidence."]}, "run_times": {"this_property": ["Our DFT code, r²SCAN+rVV10 single point with Bader charges (12 atoms, 288 k-points, spin-polarised): 62 s on 16 vCPUs (Intel Xeon)."]}}